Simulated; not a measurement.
{"formula": "InRhF6", "space_group": "C2/m", "property": "effective masses", "method": {"name": "r²SCAN+rVV10 without spin–orbit coupling or phonons, as the bare bands' conductivity masses, averaged over each edge's carriers at 300 K", "program": "The DFT code and BoltzTraP2 26.3.1"}, "notes": ["A carrier's mass is the harmonic mean over directions.", "The distance to the next band is the least at one k-point, among the states within 0.1 eV of the edge.", "Spin–orbit coupling on its heavy atoms can change the masses markedly.", "Values are capped at 50 mₑ. A heavier mass is only rough, and the interpolation's noise can make it far too light.", "Coordinates of k are in the reciprocal axes of the conventional cell.", "The remaining notes are on the crystal's structure and ground state.", "In our tests on compounds of Rh, Ir, Pd, Pt or Au with oxygen or a halogen, the gap in r²SCAN+rVV10 was typically 30 to 50% narrower than HSE06's, which may itself be too wide."], "caution": "Some of these results are doubtful; see the notes after them.", "structure": {"cell": {"a": 5.138, "b": 8.075, "c": 5.105, "beta": 102.98}, "sites": [["In", "2a", 0, 0, 0], ["Rh", "2d", 0, 0.5, 0.5], ["F", "4i", 0.2292, 0, 0.718], ["F", "8j", 0.2223, 0.3422, 0.7536]], "relaxed_in": "r²SCAN+rVV10", "starting_structure": "a calculated one from the Alexandria database"}, "values": {"electron_mass_mₑ": 2.3, "electron_masses_by_direction_mₑ": {"at 4° from [10−1]": 1.1, "at 4° from [101]": 2.7, "along b": 31}, "electron_mass_within_layers_mₑ": 1.6, "electron_density_of_states_mass_mₑ": 5.3, "effective_density_of_conduction_states_at_300_K_per_cm3": 3.1e+20, "conduction_bottom_at": "near k = (0.48, 0, −0.46)", "distance_to_the_next_conduction_band_eV": 0.25, "hole_mass_mₑ": 11, "hole_masses_by_direction_mₑ": {"at 13° from [10−1]": 5.6, "at 14° from [101]": 13, "along b": "over 50"}, "hole_mass_within_layers_mₑ": 7.8, "hole_density_of_states_mass_mₑ": 14, "effective_density_of_valence_states_at_300_K_per_cm3": 1.3e+21, "valence_top_at": "Γ", "distance_to_the_next_valence_band_eV": 0.03}, "ground_state": {"method": "r²SCAN+rVV10", "program": "dft", "energy_above_hull_meV_per_atom": 79, "magnetic_order": "none"}, "notes_on_the_results": {"notes": ["Holes, whose edge lies at Γ: 5.60 mₑ at 13° from [10−1], 12.8 at 14° from [101] and 71 along b, with a harmonic mean of 11.1. Within the layers the mass runs from 5.60 mₑ at 13° from [10−1] to 12.8 at 14° from [101], with a harmonic mean of 7.79. Their density-of-states mass, with all bands and valleys, is 13.7 mₑ. At the edge's own wavevector, the next band lies 0.24 eV lower. Among the states within 0.1 eV of the edge, that vertical distance falls to about 0.03 eV.", "The gap of these bands, 2.17 eV, is well under HSE06's with spin–orbit coupling, 3.98, but HSE06 can overstate the gaps of such compounds, so either may be the nearer."], "on_the_method": {"known_error": "We have no test on bands as narrow as its holes', whose masses depend strongly on the functional, and whose real carriers often hop as small polarons."}}, "run_times": {"this_property": ["r²SCAN+rVV10 single point with band energies, 2 runs (8 atoms, 96 k-points): 8 s (bands at 1 k-point) and 11 s (bands at 150 k-points) on 4 vCPUs (AMD EPYC).", "r²SCAN+rVV10 single point with band energies, 4 runs (8 atoms, 96 k-points): from 8 s (bands at 262 k-points) to 9 s (bands at 291 k-points) on 16 vCPUs (AMD EPYC), summing to 33 s.", "BoltzTraP2, band interpolation and Boltzmann transport (8 atoms, 5 bands, 663 irreducible k-points): 9 s on 4 vCPUs (AMD EPYC).", "Together these used 11 vCPU-minutes."]}}